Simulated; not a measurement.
{"subject": "Segregation of Zr to the coincidence interface of Rh(111) with Ta-terminated WC-type TaN(0001)", "series": ["Guests at the coincidence interface of Rh(111) with Ta-terminated WC-type TaN(0001), in which the guest changes", "Zr at the interfaces of Rh (fcc), in which the other material or the faces that meet changes"], "method": "Plane-wave PAW r²SCAN, at a cutoff of 510 eV, with no spin–orbit coupling, zero-point energy or entropy. The periodic cell has 187 sites and one guest for every 1.00 nm² of the interface, 10.7 Å from its images. Its size is fixed, and its second interface, whose atoms are held, is 13.3 Å away across the Rh. The learned potential PET-MAD proposed forms at the interface from 27 starts. r²SCAN relaxed 7 of those forms, mostly the likeliest to be lowest. The perfect crystal, in a cell of 108 sites, was searched likewise. The starts had the guest both on sites and in holes, and an atom that it replaces goes to the perfect crystal. A guest beside a vacancy wasn't tried, and a large one may lie lower there. Nor was it tried on the sites of the TaN or inside that, where it may lie lower. Relaxations ran to 0.015 eV/Å, looser than the program's default, on 4 k-points with a Gaussian smearing of 0.25 eV. Each energy is a single point on 25 k-points, at a smearing of 0.15 eV, with a search for lower electronic states, extrapolated to no smearing. In those the program solves a few k-points and interpolates to the rest, which isn't its default, and the search's trials take a coarser mesh. The other cells' meshes are about as dense. The other methods are such single points on r²SCAN's lowest structures, scaled to their own volume of Rh: PBEsol (480 eV, lengths × 0.9943) and RPBE (480 eV, lengths × 1.0142). Neighbours are an element's atoms up to 1.25 times as far as its nearest. A segregation energy is a form's energy less that of the guest's lowest form in the perfect crystal, so a negative one means that the interface binds it. Whether the guest would dissolve or precipitate isn't tested.", "known_errors": "In our tests on 6 cases at interfaces, twice the area moved the lowest segregation energy by 0.04 eV on average (8% of the mean size, and at most 0.11 eV), and the change in the work of separation by 0.07 eV on average (8% of the mean size, and at most 0.18 eV). Harder searches on other potentials found a form over 0.05 eV lower, in the bulk or at the interface, in none of 20 random cases, and on the faces in 4 of 20. None of those tests had a compound wire or SiO2. ", "lab_check": "Too few measurements could be compared to pass or fail our segregation energies at interfaces. Against the only one, a loosely measured enthalpy at Al's interface with Al₂O₃, r²SCAN bound the guest too weakly, by 57% of the measured size.", "clean_interface": {"method": "r²SCAN", "surface_cells_of_wire_and_partner": [16, 13], "angle_between_their_shortest_lattice_vectors_deg": 13.9, "wire_strain_percent": 0, "partner_principal_strains_percent": [1.5, 1.5], "wire_thickness_A": 13.3, "partner_thickness_A": 10.9, "wire_atoms_in_a_full_layer": 16, "wire_atoms_added_at_the_interface": 0, "wires_outer_layers": [{"atoms": 16, "spacing_from_the_partners_first_layer_A": 2.23}], "pairs_across_the_interface": {"Rh-N": {"shortest_A": 3.6}, "Rh-Ta": {"shortest_A": 2.46, "within_3.74_A": {"pairs_per_nm2": 54.0, "mean_A": 2.97}}}, "work_of_separation_J_m2": 5.8, "work_of_parting_one_layer_within_the_wire_J_m2": 3.48, "found_by": "learned potentials' searches over translations and the number of the wire's atoms, with the lowest forms relaxed in r²SCAN. The orientation and termination were chosen, and the interface was kept sharp."}, "in_the_perfect_crystal": [{"form": "in place of Rh", "r²SCAN": {"site_without_the_guest": {"neighbours": "12 Rh at a mean 2.69 Å", "Voronoi_volume_A3": 13.7}, "guest_to_neighbours_A": {"Rh": [2.72, 2.72, 2.72, 2.72, 2.72, 2.72, 2.72, 2.72, 2.72, 2.72, 2.72, 2.72]}, "guest_Voronoi_volume_A3": 14.2, "largest_move_of_the_host_A": 0.04, "guest_Bader_charge_e": 1.73, "guest_Hirshfeld_moment_muB": 0.0}, "PBEsol": {"guest_Hirshfeld_moment_muB": 0.0}, "RPBE": {"guest_Hirshfeld_moment_muB": 0.0}}], "at_the_interface": [{"form": "in place of Rh, 3.4 Å from the plane", "such_places_per_nm2": 3.0, "r²SCAN": {"site_without_the_guest": {"neighbours": "12 Rh at a mean 2.71 Å", "Voronoi_volume_A3": 14.0}, "guest_to_neighbours_A": {"Rh": [2.67, 2.7, 2.71, 2.72, 2.72, 2.72, 2.73, 2.75, 2.76, 2.78, 2.8, 2.85]}, "guest_Voronoi_volume_A3": 14.6, "largest_move_of_the_host_A": 0.07, "guest_Bader_charge_e": 1.71, "guest_Hirshfeld_moment_muB": 0.0, "segregation_energy_eV": 0.08}, "PBEsol": {"guest_Hirshfeld_moment_muB": 0.0}, "RPBE": {"guest_Hirshfeld_moment_muB": 0.0}}, {"form": "in place of Rh, 3.4 Å from the plane", "such_places_per_nm2": 1.0, "r²SCAN": {"site_without_the_guest": {"neighbours": "12 Rh at a mean 2.70 Å", "Voronoi_volume_A3": 13.9}, "guest_to_neighbours_A": {"Rh": [2.7, 2.7, 2.7, 2.72, 2.72, 2.72, 2.76, 2.76, 2.76, 2.76, 2.77, 2.77]}, "guest_Voronoi_volume_A3": 14.5, "largest_move_of_the_host_A": 0.08, "guest_Bader_charge_e": 1.71, "guest_Hirshfeld_moment_muB": 0.0, "segregation_energy_eV": 0.08}}, {"form": "in place of Rh, 3.3 Å from the plane", "such_places_per_nm2": 3.0, "r²SCAN": {"site_without_the_guest": {"neighbours": "12 Rh at a mean 2.71 Å", "Voronoi_volume_A3": 14.1}, "guest_to_neighbours_A": {"Rh": [2.69, 2.7, 2.72, 2.73, 2.73, 2.76, 2.76, 2.77, 2.77, 2.78, 2.8, 2.82]}, "guest_Voronoi_volume_A3": 14.7, "largest_move_of_the_host_A": 0.09, "guest_Bader_charge_e": 1.72, "guest_Hirshfeld_moment_muB": 0.0, "segregation_energy_eV": 0.08}}, {"form": "in place of Rh, 3.4 Å from the plane", "such_places_per_nm2": 3.0, "r²SCAN": {"site_without_the_guest": {"neighbours": "12 Rh at a mean 2.71 Å", "Voronoi_volume_A3": 14.0}, "guest_to_neighbours_A": {"Rh": [2.7, 2.7, 2.71, 2.71, 2.71, 2.73, 2.73, 2.76, 2.76, 2.77, 2.78, 2.83]}, "guest_Voronoi_volume_A3": 14.6, "largest_move_of_the_host_A": 0.12, "guest_Bader_charge_e": 1.71, "guest_Hirshfeld_moment_muB": 0.0, "segregation_energy_eV": 0.14}}, {"form": "in place of Rh, 3.4 Å from the plane", "such_places_per_nm2": 3.0, "r²SCAN": {"site_without_the_guest": {"neighbours": "12 Rh at a mean 2.70 Å", "Voronoi_volume_A3": 13.9}, "guest_to_neighbours_A": {"Rh": [2.69, 2.69, 2.7, 2.71, 2.72, 2.73, 2.73, 2.74, 2.75, 2.78, 2.79, 2.87]}, "guest_Voronoi_volume_A3": 14.5, "largest_move_of_the_host_A": 0.13, "guest_Bader_charge_e": 1.71, "guest_Hirshfeld_moment_muB": 0.0, "segregation_energy_eV": 0.15}}, {"form": "in place of Rh, 3.4 Å from the plane (the tightest site)", "such_places_per_nm2": 3.0, "r²SCAN": {"site_without_the_guest": {"neighbours": "12 Rh at a mean 2.69 Å", "Voronoi_volume_A3": 13.7}, "guest_to_neighbours_A": {"Rh": [2.64, 2.67, 2.69, 2.7, 2.72, 2.73, 2.74, 2.74, 2.75, 2.76, 2.78, 2.79]}, "guest_Voronoi_volume_A3": 14.3, "largest_move_of_the_host_A": 0.17, "guest_Bader_charge_e": 1.7, "guest_Hirshfeld_moment_muB": 0.0, "segregation_energy_eV": 0.29}}, {"form": "in place of Rh, 1.1 Å from the plane (the roomiest site)", "such_places_per_nm2": 3.0, "r²SCAN": {"site_without_the_guest": {"neighbours": "2 Ta at a mean 2.77 Å and 9 Rh at a mean 2.71 Å", "Voronoi_volume_A3": 14.5}, "guest_to_neighbours_A": {"Rh": [2.54, 2.63, 2.65, 2.67, 2.68, 2.68, 2.75, 2.79, 2.9], "Ta": [2.8, 3.22, 3.28]}, "guest_Voronoi_volume_A3": 15.0, "largest_move_of_the_host_A": 0.12, "guest_Bader_charge_e": 1.56, "guest_Hirshfeld_moment_muB": 0.0, "segregation_energy_eV": 1.51}}], "lowest_form": {"segregation_energy_eV": {"r²SCAN": 0.08, "PBEsol": 0.01, "RPBE": 0.03}, "agreement": "In r²SCAN the guest prefers the bulk. In PBEsol and RPBE the value is within 0.05 eV of zero. They span 0.07 eV, or 88% of the largest."}, "cohesion": {"method": "The cell is parted between its two materials by 13 Å of vacuum, with a dipole correction, and relaxed. The change in the work of separation is the guest's energy on the faces less that in its lowest form at the interface (Rice and Wang's measure), so a positive one strengthens it and a negative one embrittles it. This is ideal brittle parting, with no plasticity, and it matters only as far as the guest gathers there. r²SCAN relaxed 3 of the potential's forms on the faces. The two materials stay joined at the cell's second interface.", "lab_check": "This sort missed its lab check, of the sign of a guest's effect on adhesion. With the guest in the lowest form that counted on either face, r²SCAN (in some cases r²SCAN+rVV10) had the right sign in 12 of 13 cases where it lowers a measured adhesion, and in 6 of 11 where it raises one (3 of 11 before we found values on oxides' faces unsound, and stopped counting them). With the guest kept on the wire's face those were 9 of 13 and 9 of 11. Most of the measurements are loose, and a bare face can be far more reactive than a real one.", "doubts": ["Some of these results are doubtful; see the notes after them."], "with_the_guest_on_the_face_of_the_wire": {"form": "in place of Rh, 0.2 Å beyond the outermost plane of the face of Rh", "r²SCAN": {"site_without_the_guest": {"neighbours": "9 Rh at a mean 2.68 Å"}, "guest_to_neighbours_A": {"Rh": [2.74, 2.74, 2.74, 2.74, 2.75, 2.75, 2.8, 2.8, 2.8]}, "largest_move_of_the_host_A": 0.06, "guest_Bader_charge_e": 1.67, "guest_Hirshfeld_moment_muB": 0.01, "change_in_work_function_eV": -0.19, "segregation_energy_eV": -0.33}, "PBEsol": {"guest_Hirshfeld_moment_muB": 0.0}, "RPBE": {"guest_Hirshfeld_moment_muB": 0.0}, "change_in_work_of_separation_eV_per_guest": {"r²SCAN": -0.41, "PBEsol": -0.46, "RPBE": -0.27}, "on_another_form": "In RPBE the change is that of another of r²SCAN's forms there, which lies lower in that method."}, "with_the_guest_on_the_face_of_the_other_material": {"form": "added, 2.2 Å beyond the outermost plane of the face of TaN", "r²SCAN": {"guest_to_neighbours_A": {"Ta": [2.81, 2.81, 2.81]}, "largest_move_of_the_host_A": 0.05, "guest_Bader_charge_e": 0.45, "guest_Hirshfeld_moment_muB": 1.36, "change_in_work_function_eV": -1.13}, "PBEsol": {"guest_Hirshfeld_moment_muB": 1.16}, "RPBE": {"guest_Hirshfeld_moment_muB": 1.25}}, "notes_on_the_results": {"doubts": ["In r²SCAN, on the faces, the cell without the guest is magnetic, which may be an artefact.", "The clean Rh parts more easily within itself, so this isn't where the joint would break, and its own atoms may also gain by staying on the other face."]}}, "structure": {"about": "The lowest form at the interface, relaxed in r²SCAN, in Å, from the guest outwards. The interface is normal to z.", "cell": [[10.749, 0.0, 0.0], [-5.375, 9.309, 0.0], [-5.375, 3.103, 24.189]], "atoms": "Zr 0.00 0.00 0.00; Rh -1.31 2.33 -0.03; Rh 1.34 -0.67 2.25; Rh -2.71 -0.08 -0.06; Rh -1.32 0.76 -2.25; Rh 1.38 -2.34 -0.06; Rh -1.32 -2.38 -0.06; Rh 2.73 0.01 -0.13; Rh 1.41 2.36 -0.07; Rh 0.05 -1.58 -2.26; Rh 1.38 0.75 -2.29; Rh -1.38 -0.86 2.28; Rh 0.15 1.69 2.30; Rh -2.57 1.43 2.23; Rh 0.04 3.06 -2.23; Rh 0.05 -3.09 2.23; Rh -2.64 -1.59 -2.24; Rh 2.80 1.61 2.04; Rh 2.73 -1.58 -2.27; Ta -0.50 0.48 4.44; Rh 3.96 -0.79 2.05; Rh -3.96 2.26 -0.08; Rh -2.64 3.07 -2.25; Rh 0.04 4.63 -0.02; Rh -3.98 0.74 -2.28; Rh -1.29 -0.80 -4.41; Rh 4.04 -2.37 -0.07; Rh -2.61 -3.17 2.25; Rh 2.62 -3.16 2.26; Rh -1.30 3.85 2.34; Rh -1.28 -3.92 -2.25; Rh 2.74 3.06 -2.28; Rh 0.04 1.51 -4.45; Rh 1.41 -3.90 -2.25; Rh -4.09 -0.92 2.19; Rh 1.40 -0.83 -4.44; Rh 4.07 0.74 -2.31; Rh 1.42 3.96 2.25; Ta 1.67 -1.71 4.45; Ta 2.37 1.15 4.43; Ta -1.29 -2.39 4.44; Rh -2.66 4.63 -0.01; Rh 5.40 -0.09 -0.12; Rh -2.65 1.55 -4.48; Rh 0.06 -3.17 -4.45; Rh 2.74 1.51 -4.50; Ta -3.34 -0.15 4.43; Ta 0.33 3.32 4.47; Ta -2.54 2.70 4.46; Rh -3.92 3.70 2.24; Rh -5.29 1.41 2.03; Rh -3.97 -0.80 -4.44; N -0.04 -1.19 5.90; Rh 1.37 3.83 -4.45; Rh -1.29 3.84 -4.46; Rh -2.65 -3.14 -4.41; Rh 4.07 -3.93 -2.23; Rh 5.42 -1.61 -2.27; Rh 4.09 -0.82 -4.46; Rh 2.75 -3.16 -4.45; N 0.77 1.67 5.92; N -2.11 0.99 5.92; Ta 4.57 -0.97 4.42; Rh 5.26 -3.12 2.25; Rh -5.31 3.08 -2.27; N 2.87 -0.49 5.89; Rh 0.09 -0.09 -6.61; Ta -4.15 -3.12 4.43; N -2.94 -1.89 5.89; Ta 3.74 -3.82 4.47; Rh -6.63 2.31 -0.13; Rh -5.30 4.64 -0.07; Rh -1.30 -2.37 -6.55; Rh -3.98 3.85 -4.45; N 2.04 -3.34 5.92; Rh -5.33 1.53 -4.46; Rh -2.63 0.01 -6.61; Rh 1.39 2.24 -6.66; Rh -1.28 2.29 -6.67; Rh 6.76 -2.40 -0.07; Rh 1.45 -2.40 -6.61; N -1.29 3.83 5.94; Rh 2.77 -0.07 -6.66; Ta -5.44 2.00 4.41; Ta -0.46 0.48 7.32; N 1.59 4.54 5.92; Ta 1.61 -1.66 7.32; Rh 5.43 -3.15 -4.45; N -5.00 0.28 5.89; Ta -1.29 -2.37 7.31; Ta 2.43 1.20 7.31; Rh -6.53 3.82 2.18; N -4.19 3.14 5.91; Ta -4.58 4.82 4.43; Ta -3.35 -0.22 7.31; Ta 0.37 3.35 7.33; Rh -4.01 2.31 -6.66; Rh 4.05 2.27 -6.66; Rh 0.00 -4.70 -6.62; Rh 6.76 -3.94 -2.24; N 4.94 -2.62 5.92; Rh 4.13 -2.35 -6.65; Ta -2.53 2.64 7.33; Rh 5.43 -0.01 -6.65; Rh 2.74 -4.70 -6.66; Ta 4.51 -0.94 7.31; N -0.04 -1.18 8.75; Rh -6.69 3.84 -4.45; Rh 0.08 -1.73 -8.74; N 0.78 1.67 8.76; Ta -4.18 -3.08 7.32; Rh -1.15 0.74 -8.88; N -2.11 0.97 8.75; Rh 1.44 0.55 -8.95; Rh -7.97 4.62 -0.04; Rh -2.53 -1.51 -8.74; N 2.85 -0.47 8.76; Ta -5.43 1.93 7.31; Ta -1.69 5.50 7.33; N -2.94 -1.89 8.75; Rh 0.03 3.09 -8.93; Rh 2.82 -1.72 -8.93; N -7.10 2.40 5.89; N 2.02 -3.33 8.76; Ta -7.55 4.04 4.43; N -1.29 3.83 8.76; Rh -1.42 -3.88 -8.74; Rh 6.79 -2.32 -6.61; Rh 5.42 -4.68 -6.66; Rh 2.60 3.05 -8.93; Rh -3.91 0.86 -8.93; Rh -2.59 3.07 -8.93; Rh 1.34 -4.05 -8.88; Ta -4.60 4.79 7.32; Rh 4.09 0.73 -9.00; N -6.26 5.26 5.89; N -5.01 0.26 8.75; N -4.19 3.12 8.75; Ta -0.46 0.49 10.19; N 4.92 -2.60 8.76; Ta 1.61 -1.66 10.19; Ta -1.29 -2.37 10.19; Ta 2.43 1.20 10.20; Rh 4.07 -3.97 -8.93; Rh 5.57 -1.47 -8.95; Ta 0.36 3.35 10.18; Ta -3.35 -0.21 10.19; Ta -2.53 2.64 10.18; Rh -5.49 3.12 -8.95; Ta -0.07 -1.09 -11.10; Ta -7.50 4.07 7.32; Ta 0.80 1.73 -11.11; Ta -2.19 0.94 -11.11; Ta -4.18 -3.08 10.19; Rh 8.06 -4.71 -6.61; Ta 2.84 -0.40 -11.14; N -7.08 2.40 8.75; N -0.04 -1.19 11.61; Ta -1.69 5.51 10.18; Ta -5.43 1.93 10.20; N 0.76 1.67 11.59; Rh 6.70 -3.81 -8.88; Ta 2.03 -3.25 -11.11; N -2.11 0.99 11.58; Ta -0.79 -4.07 -11.10; N -6.25 5.26 8.75; N 2.87 -0.48 11.62; Ta 3.73 2.38 -11.14; Ta -6.24 -0.94 10.20; N -2.94 -1.88 11.61; Ta -4.60 4.79 10.19; N -1.29 3.83 11.57; Ta -4.15 3.08 -11.11; Ta 4.87 -2.62 -11.11; Ta 5.69 0.21 -11.14; N -5.00 0.28 11.62; N -4.19 3.14 11.59; N 4.94 -2.62 11.59; Ta 4.09 -5.48 -11.13; Ta -7.50 4.07 10.19; N -9.14 4.55 8.75; N -3.34 5.97 11.58; Ta 7.74 -1.95 -11.10; N -7.10 2.39 11.62; Ta 7.04 -4.81 -11.11; N -6.26 5.26 11.61; N -9.16 4.54 11.58"}, "run_times": ["relaxations with the learned potential PET-MAD, which propose the guest's sites, 3 runs (108 to 187 atoms): 137 to 271 s each on 16 vCPUs (AMD EPYC, Intel Xeon).", "r²SCAN relaxation, 3 runs (108 to 109 atoms): 135 to 516 s each on 8 vCPUs (AMD EPYC).", "r²SCAN single point, with a search for lower electronic states, in the DFT code, 3 runs (108 to 187 atoms): 35 to 117 s each on one H200.", "r²SCAN single point, with a search for lower electronic states, in the DFT code, 8 runs (108 to 187 atoms): 1,049 to 3,837 s each on 16 vCPUs (AMD EPYC 9755, Intel Xeon, Intel Xeon 6975P-C).", "PBEsol stresses of the perfect crystal, for its lattice, in the DFT code (1 atoms): 6 s on 16 vCPUs (AMD EPYC).", "PBEsol single point, with a search for lower electronic states, in the DFT code (108 atoms): 156 s on 16 vCPUs (AMD EPYC).", "PBEsol single point, with a search for lower electronic states, in the DFT code, 5 runs (108 to 188 atoms): 25 to 80 s each on one H100.", "RPBE stresses of the perfect crystal, for its lattice, in the DFT code (1 atoms): 5 s on 16 vCPUs (AMD EPYC).", "RPBE single point, with a search for lower electronic states, in the DFT code (108 atoms): 196 s on 16 vCPUs (AMD EPYC).", "RPBE single point, with a search for lower electronic states, in the DFT code, 3 runs (108 to 187 atoms): 24 to 68 s each on one H200.", "r²SCAN relaxation, 2 runs (187 atoms): 17 to 68 s each on one H200.", "r²SCAN relaxation, 8 runs (187 atoms): 417 to 604 s each on 16 vCPUs (AMD EPYC, Intel Xeon, Intel Xeon 6975P-C).", "PBEsol single point, with a search for lower electronic states, in the DFT code, 2 runs (187 atoms): 43 to 46 s each on one H200.", "RPBE single point, with a search for lower electronic states, in the DFT code, 4 runs (187 to 188 atoms): 55 to 83 s each on one H100.", "r²SCAN relaxation, 4 runs (187 to 188 atoms): 56 to 122 s each on one H100.", "r²SCAN single point, with a search for lower electronic states, in the DFT code, 3 runs (187 to 188 atoms): 121 to 163 s each on one H100."]}